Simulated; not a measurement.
{"formula": "CdGeN2", "space_group": "I-42d", "property": "point defect", "of": {"defect": "Ge on Cd's site"}, "method": {"name": "r²SCAN supercell at one k-point, searched from several starting structures in PBEsol, corrected for its size, and set against HSE06's band edges", "program": "VASP 6.6.1, with our DFT code for the band edges and the permittivity, and pydefect 0.10.1 for the correction"}, "notes": ["Charges from +2 to 0 were calculated, in a supercell of 64 atoms whose images lie 9.8 Å apart. There, at one mean-value k-point, away from Γ, VASP relaxed nine defect structures with PBEsol, and then, with r²SCAN, the best at each charge that the defect held. A relaxation stops, often at its first step in the second functional, once it is predicted to gain under 4 meV more in the first or 8 meV in the second, and that gain is counted. One that runs out of steps may have up to 50 meV left. The size correction (after Kumagai and Oba) uses a static permittivity of 11.3 to 12.5 by axis.", "Only the nearest neighbours are listed, so longer bonds may be left out.", "The remaining notes are on the crystal's structure and ground state.", "The gap in r²SCAN is typically 20 to 30% too narrow, by our tests."], "caution": "Some of these results are doubtful; see the notes after them.", "structure": {"cell": {"a": 4.92, "c": 8.624}, "sites": [["Cd", "4a", 0, 0, 0], ["Ge", "4b", 0, 0, 0.5], ["N", "8d", 0.3186, 0.25, 0.125]], "relaxed_in": "r²SCAN", "starting_structure": "a calculated one from the Materials Project"}, "values": {"host_band_gap_eV": 2.02, "stable_charges": [2, 1, 0], "further_charges_may_be_stable": true, "transition_levels": [{"charges": "+2/+1", "above_valence_band_eV": 1.96, "below_conduction_band_eV": 0.06, "kind": "shallow donor"}, {"charges": "+1/0", "above_valence_band_eV": 2.01, "below_conduction_band_eV": 0.02, "kind": "shallow donor"}], "formation_energy_with_fermi_level_at_valence_band_top_eV": {"+2": -2.33, "+1": -0.38, "0": 1.63}, "formation_energy_with_fermi_level_in_mid_gap_eV": -0.31, "growth_for_these_energies": {"chemical_potentials_from_elements_at_0_K_eV": {"Ge": -0.38, "Cd": 0.0}, "in_equilibrium_with": ["elemental Cd", "solid Ge₃N₄ from the Materials Project"]}}, "ground_state": {"method": "r²SCAN", "program": "our DFT code", "energy_above_hull_meV_per_atom": 10, "magnetic_order": "none"}, "notes_on_the_results": {"notes": ["Aligned by the mean electrostatic potential, HSE06's valence-band top lies 0.55 eV below r²SCAN's, and its conduction-band bottom 0.21 eV above r²SCAN's, whose gap is 1.27 eV with the supercell's settings. Unless it is said below, a deep level stays put while those edges move, so its depth changes by that edge's shift.", "The level (+2/+1) is shallow: no deeper state of its electron was found by a search that began in PBEsol, and a hydrogen-like model with a calculated band mass of 0.16 free-electron masses binds it by roughly 0.063 eV. The level (+1/0) is shallow: no deeper state of its electron was found by a search that began in PBEsol, and a hydrogen-like model with a calculated band mass of 0.16 free-electron masses binds it by roughly 0.016 eV.", "At a charge of +2, it has 4 N at 1.96 Å, where Cd had 4 N at 2.27 Å.", "By these energies the crystal can't form from N₂ at 1000 K and 1 bar (−1.03 eV for N), so the growth that needs the least of that gas is taken, whether or not it is the best.", "No run was made at a negative charge, since the search stops where PBEsol shows no level of the defect's own for more electrons, so such a state isn't ruled out.", "With the Fermi level less than 1.17 eV above the valence-band top its energy is below zero, so it would form until it had pushed the Fermi level back.", "The remaining notes are on the crystal's structure and ground state.", "The crystal lies 10 meV per atom above another structure of this formula, one from the Materials Project in space group Pna2_1."], "on_the_method": {"known_error": "This sort of defect wasn't checked systematically, but donors' levels deeper than 0.1 eV were 0.4 eV from measured ones on average, and anion vacancies' 0.6 eV; formation energies were 0.5 eV off for Schottky and Frenkel pairs, nearly all in halides, and a like calculation of neutral oxygen vacancies was 0.8 eV off."}}, "run_times": {"this_property": ["Our DFT code, r²SCAN single point (8 atoms, 5×5×5 k-mesh): 8 s on 4 vCPUs (AMD EPYC).", "Our DFT code, HSE06 single point with band energies (8 atoms, 128 k-points, bands at 1 k-point): 18 s on 16 vCPUs (AMD EPYC).", "Our DFT code, r²SCAN single point with band energies (8 atoms, 6×6×6 k-mesh, bands at 4 k-points): 10 s on 4 vCPUs (AMD EPYC).", "Our DFT code, r²SCAN DFPT Γ-point phonons, permittivity and Born charges with their ground state (8 atoms, 200 k-points, 600-point k-mesh for the density and further k-points of its own for the field's response): 42 s on 16 vCPUs (AMD EPYC).", "pydefect, finite-size charge corrections, 6 runs: 1 to 3 s each on 4 vCPUs (AMD EPYC), summing to 14 s.", "Its runs, timed or not, include those on the perfect crystal, and any on an element, but not those behind its hull of competing phases."]}}